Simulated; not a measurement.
{"formula": "Nb4Mo3Mn", "space_group": "P4/mmm", "property": "magnetic ground state among collinear orders", "method": {"name": "r²SCAN", "program": "dft", "known_error": "On metals of V to Ni other than oxides and halides in our tests, it told rightly whether a magnet has a net moment or is an antiferromagnet in 82 of 96, made strong magnets' net moments 14% too large on average, and gave moments to 13 of 22 that have no magnetic order. Its competing phases and elements may have used any of our builds. Put on one zero, their energies agreed within 0.13 meV per atom in nine of ten, but about one magnetic run in fifty ended in another state."}, "notes": ["The moments are spins alone, and a site's is that within a sphere whose radius is about 0.4 of its atom's shortest bond.", "A label such as Nb2 counts that element's sites, in the structure's order.", "Plain r²SCAN's moments in the antiferromagnetic metals that we tested were about right where the measured ones are large, but 1 to 2 μB too high where those are about 2 μB or less. Plain r²SCAN also gives moments, small or large, to many metals that have no magnetic order."], "caution": "Some of these results are doubtful; see the notes after them.", "structure": {"cell": {"a": 3.21, "c": 12.733}, "sites": [["Nb", "2g", 0, 0, 0.1265], ["Nb", "2g", 0, 0, 0.3767], ["Mo", "1c", 0.5, 0.5, 0], ["Mo", "2h", 0.5, 0.5, 0.254], ["Mn", "1d", 0.5, 0.5, 0.5]], "relaxed_in": "r²SCAN", "starting_structure": "a calculated one from the Alexandria database"}, "values": {"magnetic_order": "antiferromagnetic", "kind_of_order_is_decided_in_this_method": true, "net_moment_μB_per_formula_unit": 0.0, "site_moments_μB": {"Nb2": [0.53, -0.53], "Mo2": [0.07, -0.07], "Mn": [2.75, -2.75]}, "list_of_orders": [{"order": "the ground state's order (spins opposed in none of the Mn–Mn pairs at 3.21 Å, none at 4.54 Å and all at 12.75 Å)", "energy_meV_per_magnetic_atom": -25}, {"order": "spins opposed in none of the Mn–Mn pairs at 3.21 Å, none at 4.54 Å and half at 12.75 Å", "energy_meV_per_magnetic_atom": -12.8}, {"order": "parallel spins on Mn with Nb2 opposed", "energy_meV_per_magnetic_atom": 0}, {"order": "spins opposed in half of the Mn–Mn pairs at 3.21 Å, all at 4.54 Å and all at 12.75 Å", "energy_meV_per_magnetic_atom": 144}, {"order": "spins opposed in all of the Mn–Mn pairs at 3.21 Å, none at 4.54 Å and none at 12.75 Å (0.4 μB on Mn)", "energy_meV_per_magnetic_atom": 217}]}, "ground_state": {"method": "r²SCAN", "program": "dft", "energy_above_hull_meV_per_atom": 37}, "notes_on_the_results": {"notes": ["By their coarse meshes of k-points, the list's energies can be several meV off.", "Spins are parallel out to 11.58 Å, and opposed in all of the Mn–Mn pairs at 12.73 Å and in none at 12.84 Å. The spins form alternating (001) layers, 12.7 Å apart.", "This is the lowest state found from ten collinear starts. The list's distances and energies, per Mn, are from rougher runs with fewer k-points, on the structure relaxed from parallel spins. With the two compared states relaxed and with the full k-points, this state lies 31 meV per Mn below the state whose large Mn spins are parallel. The list leaves out further states, from +149 up."]}}